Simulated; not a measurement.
{"formula": "Rb2ReI2Cl4", "space_group": "C2/m", "property": "magnetic ground state among collinear orders", "method": {"name": "r²SCAN+rVV10", "program": "dft", "known_error": "On insulators without a U in our tests, it told rightly whether a magnet has a net moment or is an antiferromagnet in 124 of 135, missed measured ordered moments by 0.4 μB on average, and gave an order to 9 of 22 that really have none. Its competing phases and elements may have used any of our builds. Put on one zero, their energies agreed within 0.13 meV per atom in nine of ten, but about one magnetic run in fifty ended in another state."}, "notes": ["The moments are spins alone, and a site's is that within a sphere whose radius is about 0.4 of its atom's shortest bond. That holds only a third to three quarters of a 4d or 5d ion's spin.", "The values with spin–orbit coupling rest on a further run, with no atom moved and the spins started along c. All the others leave it out.", "Without a U, the gap in r²SCAN+rVV10 of a compound with moments on an open d shell can be several times too narrow.", "With spin–orbit coupling a gap in r²SCAN+rVV10 is usually too narrow, so it needn't be nearer the real one than the gap without.", "The magnetic orders were compared without spin–orbit coupling, which is strong on Re, and can change which is lowest."], "caution": "Some of these results are doubtful; see the notes after them.", "structure": {"cell": {"a": 12.597, "b": 7.423, "c": 7.539, "beta": 125.71}, "sites": [["Rb", "4i", 0.2526, 0, 0.778], ["Re", "2a", 0, 0, 0], ["I", "4i", 0.2653, 0, 0.303], ["Cl", "8j", 0.0195, 0.2253, 0.7986]], "relaxed_in": "r²SCAN+rVV10", "starting_structure": "a calculated one, made by putting other elements into a structure from the Materials Project or the Crystallography Open Database and relaxing it with the learned potential PET-OMat"}, "values": {"magnetic_order": "antiferromagnetic", "kind_of_order_is_decided_in_this_method": true, "net_moment_μB_per_formula_unit": 0.0, "site_moments_μB": {"Re": [1.82, -1.82], "Cl": [0.06, -0.06]}, "with_spin_orbit": {"sizes_of_spin_moments_μB": {"Re": 1.77}}, "without_it_on_the_same_k_points": {"sizes_of_spin_moments_μB": {"Re": 1.82}}, "list_of_orders": [{"order": "the ground state's order (spins opposed in all of the Re–Re pairs at 7.31 Å, all at 7.41 Å and none at 7.42 Å)", "energy_meV_per_magnetic_atom": -16.5}, {"order": "spins opposed in none of the Re–Re pairs at 7.31 Å, all at 7.41 Å and none at 7.42 Å", "energy_meV_per_magnetic_atom": -10.3}, {"order": "spins opposed in half of the Re–Re pairs at 7.31 Å, half at 7.41 Å and all at 7.42 Å", "energy_meV_per_magnetic_atom": -10.2}, {"order": "spins opposed in all of the Re–Re pairs at 7.31 Å, none at 7.41 Å and none at 7.42 Å", "energy_meV_per_magnetic_atom": -8.1}, {"order": "parallel spins", "energy_meV_per_magnetic_atom": 0}]}, "ground_state": {"method": "r²SCAN+rVV10", "program": "dft", "energy_above_hull_meV_per_atom": 22}, "notes_on_the_results": {"notes": ["By their coarse meshes of k-points, the list's energies can be several meV off.", "Spins are opposed in all of the Re–Re pairs at 7.31 Å and in all at 7.41 Å. The spins form alternating (100) layers, 5.1 Å apart. With its spins parallel, the net moment is 3.00 μB per formula unit, which counts the spin outside the spheres too.", "This is the lowest state found from ten collinear starts. The list's distances and energies, per Re, are from rougher runs with fewer k-points, on the structure relaxed from parallel spins. With the full k-points, and relaxed only where that promised a gain, this state lies 16.4 meV per Re below parallel spins. Relaxing this order promised next to no gain, so its structure is the one to which the parallel start relaxed. The list leaves out the state without moments, which lies at +1373."]}}